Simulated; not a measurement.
{"formula": "Al2SbAs", "space_group": "P-4m2", "property": "dielectric response", "method": {"name": "r²SCAN perturbation theory for the field, and r²SCAN+rVV10 finite displacements for the vibrations, at 0 K", "program": "dft", "known_error": "In our tests against measurements, in r²SCAN, electronic permittivities of main-group and closed-shell compounds were typically 4% too high (65 crystals), and static ones under 20 were 4% off (85, mostly measured at room temperature)."}, "notes": ["In our tests on crystals that have gaps under 1.5 eV and no Pb or Bi, the electronic permittivity was up to 40% off.", "The indices and the reflectance, at normal incidence, hold well below the gap and above the vibrations, and the polarisability is by Clausius and Mossotti's relation. A single permittivity is a mean over directions, and the single index and the reflectance follow from the mean electronic permittivity. The principal indices are listed lowest first, and the birefringence is their spread.", "Tensors have x along a and y in the plane of a and b, and a Born tensor is that of the atom at its site's listed position, with a row for each direction of the field.", "The listed frequencies are harmonic, at Γ and transverse, with each degenerate set given once. Stability away from Γ wasn't calculated.", "The static permittivity is for a cell that keeps its shape, so it leaves out any part from a piezoelectric strain.", "The values leave out spin–orbit coupling.", "The remaining notes are on the crystal's structure and ground state.", "Without spin–orbit coupling, a narrow gap in r²SCAN+rVV10 of a compound of Sb, Te, Hg or Tl can be too wide as well as too narrow.", "With spin–orbit coupling a gap in r²SCAN+rVV10 is usually too narrow, so it needn't be nearer the real one than the gap without."], "structure": {"cell": {"a": 4.178, "c": 5.918}, "sites": [["Al", "2g", 0, 0.5, 0.2691], ["Sb", "1a", 0, 0, 0], ["As", "1c", 0.5, 0.5, 0.5]], "relaxed_in": "r²SCAN+rVV10", "starting_structure": "a calculated one from the Open Quantum Materials Database"}, "values": {"static_permittivity": 11.1, "electronic_permittivity": 9.36, "ionic_permittivity": 1.7, "refractive_index": 3.06, "principal_refractive_indices": [3.048, 3.048, 3.082], "birefringence": 0.034, "reflectance_below_the_gap": 0.257, "electronic_polarisability_Å3_per_formula_unit": 18.2, "static_permittivity_tensor": [[11.0, 0, 0], [0, 11.0, 0], [0, 0, 11.2]], "electronic_permittivity_tensor": [[9.29, 0, 0], [0, 9.29, 0], [0, 0, 9.5]], "born_charges_e": [{"site": "Al", "mean": 2.03, "tensor": [[2.16, 0, 0], [0, 1.88, 0], [0, 0, 2.03]]}, {"site": "Sb", "mean": -1.81, "tensor": [[-1.68, 0, 0], [0, -1.68, 0], [0, 0, -2.09]]}, {"site": "As", "mean": -2.24, "tensor": [[-2.37, 0, 0], [0, -2.37, 0], [0, 0, -1.98]]}], "infrared_active_frequencies_cm-1": [84, 185, 308, 335, 337], "permittivity_that_each_adds": [0.0, 0.0, 0.05, 1.1, 0.55], "other_optical_frequencies_cm-1": [367], "highest_polar_longitudinal_frequency_cm-1": 365}, "ground_state": {"method": "r²SCAN+rVV10", "program": "dft", "energy_above_hull_meV_per_atom": 37, "magnetic_order": "none"}, "notes_on_the_results": {"notes": ["Of the 1.70 that the ions add to the mean permittivity, 1.10 comes from the vibration at 335 cm⁻¹ (kinetic energy 78% Al and 13% As) and 0.55 from that at 337 cm⁻¹ (78% Al and 13% As). The polar vibrations' mean frequency, weighted by what each adds and taken over inverse squares, is 336 cm⁻¹.", "The lowest optical vibration's kinetic energy is 42% As, 34% Sb and 24% Al, and the highest one's 100% Al."]}, "run_times": {"this_property": ["r²SCAN+rVV10 finite-difference Γ-point phonons with their ground state (4 atoms, 216 k-points): 54 s on 16 vCPUs (AMD EPYC).", "r²SCAN DFPT permittivity and Born charges with their ground state (4 atoms, 216 k-points, 672-point k-mesh for the field's response in a reduced basis): 2.3 min on 4 vCPUs (AMD EPYC).", "Together these used 24 vCPU-minutes."]}}